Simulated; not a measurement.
{"formula": "BaI2", "space_group": "Pnma", "property": "relaxed structure and ground state", "method": {"name": "r²SCAN0", "program": "dft", "in_general": "The crystal is relaxed with density functional theory in a plane-wave PAW code, using r²SCAN0, a hybrid of r²SCAN with a quarter of exact exchange, with spin. DFT starts from a learned potential's guess (PET-MAD or PET-OMat) where that lies near the starting structure, and from the starting structure too where the guess goes far. A few collinear magnetic orders are tried wherever a moment survives, and the relaxation keeps the starting symmetry unless such an order lowers it. All this is at 0 K, for perfectly ordered crystals, without zero-point energy, spin–orbit coupling, a Hubbard U or long-range dispersion forces. Here r²SCAN relaxes each crystal first and searches its magnetic orders. r²SCAN0 then relaxes it again on a coarser k-mesh, and its energy is corrected to the usual mesh by the change that r²SCAN shows between the two. In HSE06, where we tested it, that leaves an error of about 2 meV per atom in an insulator, and up to 20 in a metal. Where both functionals give a crystal no moments and a gap of over 0.15 eV, and r²SCAN shows that the coarser mesh displaces its structure, that is corrected in the same way.", "caveats": ["Spin–orbit coupling, which is left out, may narrow this gap. In our tests on 207 iodides, pooled over methods from PBE and r²SCAN to hybrids and G₀W₀, it took 0.2 eV off the gap in the median, and up to 0.5."]}, "structure": {"cell": {"a": 8.949, "b": 5.355, "c": 10.751}, "sites": [["Ba", "4c", 0.2461, 0.25, 0.1161], ["I", "4c", 0.0236, 0.25, 0.8335], ["I", "4c", 0.1428, 0.25, 0.4284]], "relaxed_in": "r²SCAN0", "starting_structure": "a measured one from the Crystallography Open Database", "before_relaxation": {"space_group": "Pnma", "cell": {"a": 8.922, "b": 5.304, "c": 10.695}, "sites": [["Ba", "4c", 0.2366, 0.25, 0.1215], ["I", "4c", 0.029, 0.25, 0.8387], ["I", "4c", 0.1393, 0.25, 0.4265]]}}, "values": {"volume_Å3_per_atom": 42.93, "density_g_per_cm3": 5.04, "formation_energy_eV_per_atom": -2.215, "band_gap_eV": 5.27, "least_direct_gap_eV": 5.28, "magnetic_order": "none"}, "measured": ["Measured at an unlisted temperature: a = 8.922 Å, b = 5.304 Å and c = 10.695 Å (Brackett et al., Journal of Physical Chemistry 67, 2132, 1963; COD 1527184). The relaxed volume is 1.8% larger. In the measured cell, the relaxed fractional coordinates put every atom within 0.11 Å of its measured place."], "notes_on_the_results": {"notes": ["Relaxed BaI₂: space group Pnma, 12 atoms in the primitive cell, 42.93 Å³ per atom, 5.04 g/cm³", "Neighbours: Ba has 9 I (7 at 3.48 to 3.65 and 2 at 4.11 Å). I1 has 5 Ba (1 at 3.63, 2 at 3.65 and 2 at 4.11 Å). I2 has 4 Ba (1 at 3.48, 2 at 3.50 and 1 at 3.58 Å).", "Formation energy: −2.215 eV per atom, from bcc Ba (space group Im-3m) and solid I₂ (space group Cmce).", "Magnetism: no moments.", "r²SCAN had relaxed the crystal to 43.21 Å³ per atom.", "Band gap (r²SCAN0): 5.27 eV, indirect, from a point near k = (0.33, 0.2, 0) to Γ. The least direct gap is 5.28 eV, at Γ. Spin–orbit coupling, which is left out, may narrow this gap. In our tests on 207 iodides, pooled over methods from PBE and r²SCAN to hybrids and G₀W₀, it took 0.2 eV off the gap in the median, and up to 0.5. On this structure r²SCAN's gap is 3.84 eV, and direct. Here k is in the reciprocal axes of the conventional cell."]}, "run_times": {"this_calculation": ["r²SCAN single point, 3 runs (12 atoms): from 7 s (8 k-points) to 17 s (90 k-points) on 4 vCPUs (AMD EPYC), summing to 40 s.", "r²SCAN relaxation (12 atoms, 24 k-points, 6 steps): 28 s on 4 vCPUs (AMD EPYC).", "r²SCAN relaxation (12 atoms, 90 k-points, 2 steps): 6 s on 16 vCPUs (AMD EPYC).", "r²SCAN0 relaxation (12 atoms, 8 k-points, 3 steps): 84 s on 16 vCPUs (Intel Xeon).", "r²SCAN single point with band energies (12 atoms, 24 k-points, bands at 59 k-points): 8 s on 16 vCPUs (AMD EPYC).", "r²SCAN single point with band energies (12 atoms, 24 k-points, bands at 14 k-points): 12 s on 4 vCPUs (AMD EPYC).", "r²SCAN0 single point with band energies (12 atoms, 18 k-points, bands at 1 k-point): 28 s on 16 vCPUs (AMD EPYC).", "Together these used 39 vCPU-minutes."]}}